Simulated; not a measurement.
{"formula": "ZnMoF6", "space_group": "R-3", "property": "band gap and magnetic moments under pressure", "method": {"name": "r²SCAN+U (U = 2.7 eV on Mo), from cells of slightly less and more volume with the shape and atoms relaxed, at 0 K", "program": "dft", "known_error": "In our tests of r²SCAN on nine mostly stiff crystals without moments, the gap's dE/d ln V was on average 1.0 eV from the measured one and its dE/dP 7 meV per GPa, though a soft crystal's error per GPa can be many times that, and those tests say nothing of a magnet's slopes."}, "notes": ["The remaining notes are on the crystal's structure and ground state.", "The gap in r²SCAN+U may be too narrow, but a U on Mo or W can also open a gap in a crystal that is really a metal.", "r²SCAN+U can choose the wrong magnetic order, or give one to a crystal that really has none."], "caution": "Some of these results are doubtful; see the notes after them.", "values": {"gap_slope_with_pressure_meV_per_GPa": -10.0, "gap_slope_with_log_volume_eV": 0.23, "least_direct_gap_slope_with_log_volume_eV": 0.44, "log_moment_slope_with_log_volume": 0.0, "hydrostatic_bulk_modulus_GPa": 23.4}, "structure": {"cell": {"a": 5.077, "c": 14.115}, "sites": [["Zn", "3a", 0, 0, 0], ["Mo", "3b", 0, 0, 0.5], ["F", "18f", 0.0075, 0.3733, 0.2498]], "relaxed_in": "r²SCAN+U (U = 2.7 eV on Mo)", "starting_structure": "a calculated one from the Materials Project"}, "ground_state": {"method": "r²SCAN+U", "program": "dft", "energy_above_hull_meV_per_atom": 0, "band_gap_eV": 1.9, "magnetic_order": "ferromagnetic", "kind_of_order_is_decided_in_this_method": false}, "notes_on_the_results": {"notes": ["With 2% less and more volume (steps of 0.02 in ln V), and the shape and atoms relaxed, in the same magnetic order, the pressure changes by +0.50 and −0.43 GPa, which is a bulk modulus of 23.4 GPa. Each 1% of volume changes a by 0.53% and c by −0.07%.", "The r²SCAN+U gap changes by −5 meV when squeezed and by +5 meV when stretched, so dE/d ln V is 0.23 eV and dE/dP is −10.0 meV per GPa.", "The least direct gap changes by −8 meV when squeezed and by +9 meV when stretched, so its dE/d ln V is 0.44 eV and its dE/dP is −18.6 meV per GPa.", "The integral of the spin density's size, which is 0.26 μB per atom, changes by 0.00% when squeezed and by 0.00% when stretched, so d ln m/d ln V is 0.00. The net moment doesn't change.", "Its elastic constants didn't settle whether the structure is mechanically stable, and these results are for it with its symmetry kept.", "A slope of under 1 eV in the volume is within the method's error, so even its sign is unsure.", "The remaining notes are on the crystal's structure and ground state.", "The magnetic order is undecided, since the lowest states are too close to rank with confidence.", "The gap depends on the order: in r²SCAN+U and on the same k-points, another state, with opposed spins and no net moment, has a gap that is 0.05 eV wider."]}, "run_times": {"this_property": ["r²SCAN+U relaxation in a fixed cell, 5 runs (8 atoms, 432 k-points, spin-polarised): from 11 s (1 step) to 19 s (4 steps) on 16 vCPUs (AMD EPYC), summing to 74 s.", "r²SCAN+U single point with band energies, 3 runs (8 atoms, 432 k-points, bands at 38 k-points, spin-polarised): 7 to 8 s each on 16 vCPUs (AMD EPYC), summing to 22 s.", "Together these used 26 vCPU-minutes."]}}